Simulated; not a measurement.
{"formula": "Sr2PdPt4Ga3", "space_group": "P-4m2", "property": "electric field gradients and quadrupole couplings", "method": {"name": "r²SCAN", "program": "our DFT code", "known_error": "These runs use's own PAW data, which differ from the ground state's."}, "notes": ["The gradients are for atoms at rest. Vzz is the tensor's principal value of largest size. A coupling is the size of eQVzz/h, for the isotope's tabulated quadrupole moment Q (Stone, IAEA, INDC(NDS)-0833, 2021). A site's number counts its element's sites in the structure's order.", "Spin–orbit coupling is left out, which can move the gradients at and beside Pt. In our tests it moved some heavy elements' by next to nothing, and Bi's in Bi₂Se₃ by over half."], "caution": "Some of these results are doubtful; see the notes after them.", "values": {"sites": {"Sr": {"Vzz_1e21_V_per_m2": 3.31, "asymmetry": 0.02, "isotope": "87Sr", "quadrupole_coupling_size_MHz": 24.4, "highest_NQR_line_MHz": 4.07}, "Pd": {"Vzz_1e21_V_per_m2": -1.01, "asymmetry": 0.0, "isotope": "105Pd", "quadrupole_coupling_size_MHz": 16.0, "highest_NQR_line_MHz": 4.81}, "Pt1": {"Vzz_1e21_V_per_m2": 10.9, "asymmetry": 0.0, "Vzz_axis": "along c"}, "Pt2": {"Vzz_1e21_V_per_m2": 12.5, "asymmetry": 0.0, "Vzz_axis": "along c"}, "Pt3": {"Vzz_1e21_V_per_m2": -18.0, "asymmetry": 0.74, "Vzz_axis": "along c (towards a neighbouring Ga)"}, "Ga1": {"Vzz_1e21_V_per_m2": -0.58, "asymmetry": 0.0, "isotope": "69Ga", "quadrupole_coupling_size_MHz": 2.4, "highest_NQR_line_MHz": 1.2}, "Ga2": {"Vzz_1e21_V_per_m2": -7.24, "asymmetry": 0.02, "isotope": "69Ga", "quadrupole_coupling_size_MHz": 29.9, "highest_NQR_line_MHz": 15.0}}}, "structure": {"cell": {"a": 4.207, "c": 11.017}, "sites": [["Sr", "2g", 0, 0.5, 0.2441], ["Pd", "1a", 0, 0, 0], ["Pt", "1c", 0.5, 0.5, 0.5], ["Pt", "1d", 0, 0, 0.5], ["Pt", "2g", 0, 0.5, 0.8516], ["Ga", "1b", 0.5, 0.5, 0], ["Ga", "2g", 0, 0.5, 0.6285]], "relaxed_in": "r²SCAN", "starting_structure": "a calculated one from the Alexandria database"}, "ground_state": {"method": "r²SCAN", "program": "our DFT code", "energy_above_hull_meV_per_atom": 70, "magnetic_order": "none"}, "notes_on_the_results": {"notes": ["By Löwdin's projections in our DFT code, Pt1's d orbitals hold 9.00 electrons, and dxy + dx²−y² − (dxz + dyz)/2 − dz² is −0.09, with z along the axis of Vzz; Pt2's d orbitals hold 9.01 electrons, and dxy + dx²−y² − (dxz + dyz)/2 − dz² is −0.10, with z along the axis of Vzz; Pt3's d orbitals hold 9.08 electrons, and dxy + dx²−y² − (dxz + dyz)/2 − dz² is +0.10, with z along the axis of Vzz. These counts move charge from anions to cations, so they compare only between sites with like neighbours, and to about 0.03 electron. A positive imbalance makes Vzz more positive, but uneven p orbitals, which aren't counted, often outweigh it.", "The gradient at Pd, Pt1, Pt2 and Pt3 is what is left of large parts that cancel. In our repeats of gradients over 0.3 × 10²¹ V/m² that passed our other checks, our DFT code's and VASP's sizes differed by over a quarter at 3 of 36 sites of Pd.", "At Sr, Pd, Ga1 and Ga2, a coarser mesh of k-points may change the gradient by up to a quarter, or by 0.04 × 10²¹ V/m² where it is small.", "We haven't compared a gradient at Pt1, Pt2 and Pt3 with measurement, so the known error doesn't cover it."]}, "run_times": {"this_property": ["Our DFT code, r²SCAN single point with electric field gradients (10 atoms, 1,960 k-points): 3.3 min on 4 vCPUs (Intel Xeon).", "Our DFT code, r²SCAN single point with electric field gradients on a coarser k-mesh as a check (10 atoms, 968 k-points): 61 s on 4 vCPUs (Intel Xeon).", "Our DFT code, r²SCAN single point (10 atoms, 432 k-points): 37 s on 4 vCPUs (AMD EPYC).", "Together these used 20 vCPU-minutes."]}}